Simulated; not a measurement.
{"formula": "Y3TiPt12", "space_group": "P4/mmm", "property": "electric field gradients and quadrupole couplings", "method": {"name": "r²SCAN", "program": "dft", "known_error": "These runs use's own PAW data, which differ from the ground state's."}, "notes": ["The gradients are for atoms at rest. Vzz is the tensor's principal value of largest size. A coupling is the size of eQVzz/h, for the isotope's tabulated quadrupole moment Q (Stone, IAEA, INDC(NDS)-0833, 2021). A site's number counts its element's sites in the structure's order.", "Spin–orbit coupling is left out, which can move the gradients at and beside Pt. In our tests it moved some heavy elements' by next to nothing, and Bi's in Bi₂Se₃ by over half."], "caution": "Some of these results are doubtful; see the notes after them.", "structure": {"cell": {"a": 4.052, "c": 16.212}, "sites": [["Y", "1a", 0, 0, 0], ["Y", "2g", 0, 0, 0.2542], ["Ti", "1b", 0, 0, 0.5], ["Pt", "1c", 0.5, 0.5, 0], ["Pt", "1d", 0.5, 0.5, 0.5], ["Pt", "2h", 0.5, 0.5, 0.2571], ["Pt", "4i", 0, 0.5, 0.1281], ["Pt", "4i", 0, 0.5, 0.3863]], "relaxed_in": "r²SCAN", "starting_structure": "a calculated one from the Alexandria database"}, "values": {"sites": {"Y1": {"Vzz_1e21_V_per_m2": null}, "Y2": {"Vzz_1e21_V_per_m2": 0.51, "asymmetry": 0.0}, "Ti": {"Vzz_1e21_V_per_m2": -1.05, "asymmetry": 0.0, "isotope": "49Ti", "quadrupole_coupling_size_MHz": 6.24, "highest_NQR_line_MHz": 1.34}, "Pt1": {"Vzz_1e21_V_per_m2": -11.7, "asymmetry": 0.0, "Vzz_axis": "along c"}, "Pt2": {"Vzz_1e21_V_per_m2": -4.63, "asymmetry": 0.0, "Vzz_axis": "along c"}, "Pt3": {"Vzz_1e21_V_per_m2": -11.2, "asymmetry": 0.0, "Vzz_axis": "along c"}, "Pt4": {"Vzz_1e21_V_per_m2": -9.8, "asymmetry": 0.08, "Vzz_axis": "at right angles to c"}, "Pt5": {"Vzz_1e21_V_per_m2": -8.06, "asymmetry": 0.11, "Vzz_axis": "at right angles to c"}}}, "ground_state": {"method": "r²SCAN", "program": "dft", "energy_above_hull_meV_per_atom": 2, "magnetic_order": "none"}, "notes_on_the_results": {"notes": ["In 10²¹ V/m², Vzz comes out as under 0.005 in size at Y1. That isn't given as a value, since it changes much with the k-points.", "By Löwdin's projections in the DFT code, Pt1's d orbitals hold 9.02 electrons, and dxy + dx²−y² − (dxz + dyz)/2 − dz² is +0.06, with z along the axis of Vzz; Pt3's d orbitals hold 9.02 electrons, and dxy + dx²−y² − (dxz + dyz)/2 − dz² is +0.06, with z along the axis of Vzz; Pt4's d orbitals hold 9.01 electrons, and dxy + dx²−y² − (dxz + dyz)/2 − dz² is +0.06, with z along the axis of Vzz. These counts move charge from anions to cations, so they compare only between sites with like neighbours, and to about 0.03 electron. A positive imbalance makes Vzz more positive, but uneven p orbitals, which aren't counted, often outweigh it.", "The gradient at Pt1, Pt2, Pt3, Pt4 and Pt5 is what is left of large parts that cancel.", "At Y2 and Ti, a coarser mesh of k-points may change the gradient by up to a quarter, or by 0.04 × 10²¹ V/m² where it is small.", "We haven't compared a gradient at Pt1, Pt2, Pt3, Pt4 and Pt5 with measurement, so the known error doesn't cover it."]}, "run_times": {"this_property": ["r²SCAN single point with electric field gradients (16 atoms, 726 k-points): 94 s on 4 vCPUs (Intel Xeon).", "r²SCAN single point with electric field gradients on a coarser k-mesh as a check (16 atoms, 324 k-points): 66 s on 4 vCPUs (Intel Xeon).", "r²SCAN single point (16 atoms, 864 k-points): 28 s on 16 vCPUs (AMD EPYC).", "Together these used 18 vCPU-minutes."]}}